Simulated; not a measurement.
{"material": "amorphous Hf₂₁Te₇₉ oxide", "family": "optical oxide films and glasses", "design": {"base": "Te", "second": "Hf", "second_percent": 21, "third": null, "third_percent": 0, "fourth": null, "fourth_percent": 0}, "nominal_atomic_percent": {"Hf": 7.0, "O": 66.67, "Te": 26.33}, "method": "One cell of this glass, which learned potentials quenched from the melt and DFT then relaxed. One cell's values scatter about the glass's. Springs kept the hot anions from pairing. So fast a quench leaves more disorder than a real glass has, and the composition may really crystallise or unmix. VASP then calculated the cells in r²SCAN+rVV10 at one k-point, without spin. A cell counts as relaxed if no force is over 0.15 eV/Å. A learned potential proposes how the ions follow a strain or a field, and directions in which it slides are pinned. That can leave one cell's modulus a fifth too high. The moduli are Voigt's averages, an upper bound. Neighbours are counted within 1.32 times the cation's usual distance to its three nearest anions, and their means are over the cations. The mean bond length averages each kind of bond's median. The formation energy is from the elements' crystals and molecules, whose runs had their own cutoff and k-meshes, with no correction. The electrons' responses are plain r²SCAN's. The spectrum is of independent electrons on a finer mesh, with the empty bands raised by HSE06's shift. Tauc's line is fitted where α is 30,000 to 200,000 per cm, and no gap is given where it ends well below the cells' lowest transitions. The index is at 633 nm, from ε∞ in a finite field, with that spectrum's dispersion.", "check_against_measurements": {"summary": "Against measurements on dense films and bulk glasses of oxides and oxynitrides, this method's mean error, and its root-mean-square error in a change, were: density 1% low and 5% (45 cases); Young's modulus 18% low and 21% (29 cases); index 1% high and 3% (34 cases); dielectric constant κ 3% low and 37% (76 cases); Tauc gap 13% low and 23% (31 cases, and 1 with no value). Over amorphous materials of all sorts, they were 1% high and 2% for 50 bond lengths, and 1% high and 13% for 53 coordination numbers. No formation energy or thermal conductivity was compared.", "properties": {"density": {"bar": "met", "least_change_taken_as_resolved": "12%"}, "Young's modulus": {"bar": "missed, with an error in a change of 21% (23% among films), against a bar of 11% and 64% for predicting no change", "least_change_taken_as_resolved": "26%"}, "refractive index": {"bar": "missed, with an error in a change of 4.1% among films, against a bar of 3.5% and 19% for predicting no change", "least_change_taken_as_resolved": "7%"}, "dielectric constant κ": {"bar": "missed, with an error in a change of 37% (45% among films), against a bar of 15% and 90% for predicting no change", "least_change_taken_as_resolved": "57%"}, "Tauc gap": {"bar": "missed, with an error in a change of 23%, against a bar of 9% and 39% for predicting no change", "least_change_taken_as_resolved": "26%"}, "mean bond length": {"bar": "missed, with an error in a change of 2.7% among films, against a bar of 2% and 22% for predicting no change", "least_change_taken_as_resolved": "4%"}, "mean coordination number": {"bar": "missed, with an error in a change of 13% (15% among films), against a bar of 10% and 69% for predicting no change", "least_change_taken_as_resolved": "17%"}}}, "atoms_in_the_cell": {"Hf": 7, "O": 66, "Te": 26}, "density_g_per_cm3": 6.165, "youngs_modulus_gpa": 44.99, "mean_coordination": 4.576, "mean_bond_length_angstrom": 2.008, "formation_energy_ev_per_atom": -1.641, "static_dielectric_constant": 21.769, "refractive_index": 2.144, "tauc_gap_ev": 3.792, "bulk_modulus_gpa": 37.196, "shear_modulus_gpa": 17.325, "electronic_dielectric_constant": 4.353, "hse06_gap_between_levels_at_gamma_ev": 3.86, "failures": [], "structure_from_the_learned_potential": {"cubic_cell_side_angstrom": 11.373, "positions_angstrom": {"Hf": [[8.593, 4.484, 10.696], [11.194, 0.387, 0.423], [0.673, 4.095, 10.74], [8.43, 6.458, 2.921], [4.045, 6.774, 4.678], [1.804, 9.622, 6.346], [4.692, 7.696, 1.359]], "O": [[11.354, 1.25, 8.803], [0.488, 8.768, 2.913], [5.049, 3.574, 7.135], [4.928, 0.241, 11.22], [4.85, 8.304, 3.429], [4.716, 10.358, 8.737], [0.557, 0.123, 6.338], [0.566, 3.856, 8.692], [4.566, 8.677, 10.877], [6.464, 2.502, 4.814], [2.022, 11.158, 11.336], [9.298, 0.864, 6.491], [1.76, 10.644, 8.357], [1.405, 6.042, 10.302], [6.669, 8.205, 8.465], [7.825, 6.234, 10.033], [8.743, 9.466, 6.015], [10.047, 3.058, 10.368], [6.791, 3.491, 11.178], [7.724, 8.286, 3.58], [10.477, 9.953, 1.191], [3.965, 6.025, 2.667], [3.242, 8.239, 6.116], [5.532, 9.612, 6.36], [9.431, 7.81, 8.565], [11.194, 7.951, 10.671], [2.021, 10.367, 4.514], [5.263, 5.008, 9.362], [7.689, 4.582, 3.452], [0.064, 2.66, 6.5], [3.549, 0.488, 2.66], [10.385, 5.495, 10.339], [11.174, 10.445, 10.146], [3.418, 2.563, 4.663], [8.897, 0.128, 11.044], [7.68, 3.754, 8.768], [0.786, 2.73, 3.617], [7.364, 11.074, 7.993], [5.15, 0.248, 4.855], [3.055, 5.156, 5.566], [10.364, 10.82, 4.26], [3.425, 3.26, 2.094], [9.37, 7.478, 1.425], [0.075, 8.695, 5.894], [0.289, 4.275, 1.361], [5.396, 5.077, 4.286], [8.928, 4.713, 1.303], [9.854, 1.608, 1.544], [7.908, 10.994, 2.409], [2.849, 4.064, 10.593], [2.672, 7.958, 1.323], [0.781, 0.3, 2.234], [3.277, 11.269, 6.647], [6.53, 6.478, 2.012], [3.003, 5.557, 8.119], [4.783, 5.827, 0.411], [1.11, 8.379, 8.36], [1.089, 2.093, 11.266], [9.725, 5.193, 7.537], [9.224, 3.667, 5.313], [8.852, 6.471, 5.133], [6.115, 9.236, 1.433], [2.103, 7.042, 4.038], [5.481, 6.923, 6.215], [10.386, 5.584, 3.317], [3.062, 1.508, 9.336]], "Te": [[9.552, 8.789, 0.081], [1.418, 9.484, 9.939], [4.849, 8.154, 7.495], [5.705, 10.122, 10.385], [10.225, 5.238, 5.674], [5.994, 3.262, 9.413], [3.237, 4.0, 7.026], [4.823, 1.641, 3.633], [10.229, 3.821, 2.498], [6.445, 9.613, 3.264], [10.121, 9.006, 4.589], [5.155, 0.043, 6.924], [1.27, 7.155, 2.364], [2.147, 10.452, 2.664], [5.425, 4.872, 2.102], [2.303, 3.809, 3.499], [9.069, 10.587, 7.547], [1.682, 1.15, 7.821], [10.748, 1.24, 5.222], [11.271, 6.685, 9.057], [2.999, 1.444, 11.238], [7.892, 6.728, 8.211], [10.353, 2.875, 8.267], [6.973, 4.249, 5.214], [8.08, 0.983, 1.118], [3.52, 5.761, 10.044]]}}, "structure_relaxed_by_dft": {"cubic_cell_side_angstrom": 11.484, "positions_angstrom": {"Hf": [[8.67, 4.541, 10.768], [11.299, 0.335, 0.469], [0.645, 4.132, 10.804], [8.507, 6.547, 2.929], [4.118, 6.857, 4.744], [1.821, 9.711, 6.417], [4.744, 7.787, 1.404]], "O": [[11.427, 1.27, 8.823], [0.536, 8.823, 2.953], [5.16, 3.676, 7.228], [4.819, 0.212, 11.291], [4.935, 8.383, 3.489], [4.734, 10.38, 8.829], [0.595, 0.149, 6.38], [0.565, 3.849, 8.753], [4.611, 8.753, 11.024], [6.518, 2.608, 4.733], [1.983, 11.286, 11.479], [9.416, 0.842, 6.497], [1.717, 10.779, 8.421], [1.38, 6.084, 10.333], [6.734, 8.273, 8.535], [7.884, 6.31, 10.138], [8.835, 9.578, 6.038], [10.121, 3.123, 10.412], [6.917, 3.458, 11.244], [7.817, 8.365, 3.586], [10.649, 9.957, 1.155], [4.028, 6.109, 2.736], [3.279, 8.329, 6.22], [5.572, 9.703, 6.453], [9.497, 7.875, 8.661], [11.289, 8.04, 10.722], [2.009, 10.421, 4.571], [5.269, 4.939, 9.601], [7.774, 4.702, 3.477], [0.039, 2.656, 6.546], [3.489, 0.52, 2.812], [10.47, 5.553, 10.351], [11.304, 10.567, 10.238], [3.465, 2.594, 4.752], [9.049, 0.087, 11.199], [7.742, 3.872, 8.841], [0.854, 2.806, 3.598], [7.448, 11.202, 7.98], [5.21, 0.299, 4.965], [3.167, 5.231, 5.667], [10.516, 10.919, 4.329], [3.58, 3.328, 2.231], [9.44, 7.541, 1.391], [0.055, 8.82, 5.978], [0.24, 4.352, 1.288], [5.491, 5.183, 4.321], [9.001, 4.74, 1.269], [9.952, 1.536, 1.607], [8.046, 10.993, 2.407], [2.806, 4.115, 10.76], [2.72, 8.019, 1.387], [0.775, 0.24, 2.285], [3.299, 11.302, 6.717], [6.579, 6.558, 2.023], [3.103, 5.548, 8.245], [4.768, 5.897, 0.472], [1.123, 8.489, 8.453], [1.03, 2.105, 11.368], [9.841, 5.212, 7.54], [9.332, 3.725, 5.292], [8.988, 6.547, 5.132], [6.137, 9.357, 1.498], [2.176, 7.156, 4.116], [5.541, 7.033, 6.274], [10.464, 5.656, 3.257], [2.973, 1.529, 9.456]], "Te": [[9.656, 8.844, 0.064], [1.418, 9.609, 9.998], [4.904, 8.237, 7.569], [5.671, 10.232, 10.501], [10.318, 5.282, 5.695], [6.109, 3.258, 9.5], [3.343, 4.049, 7.101], [4.827, 1.641, 3.69], [10.329, 3.917, 2.457], [6.53, 9.687, 3.316], [10.232, 9.118, 4.661], [5.147, 0.012, 6.98], [1.346, 7.221, 2.445], [2.162, 10.546, 2.731], [5.47, 4.955, 2.141], [2.379, 3.848, 3.59], [9.147, 10.703, 7.571], [1.649, 1.173, 7.898], [10.881, 1.234, 5.274], [11.391, 6.767, 9.138], [2.931, 1.455, 11.35], [7.961, 6.812, 8.323], [10.456, 2.919, 8.307], [7.055, 4.314, 5.212], [8.206, 0.91, 1.164], [3.552, 5.762, 10.183]]}}, "run_times": ["melt and quench on the learned potential PET-MAD-S 1.6 (with VASP's single points, to correct its pressure), 6 runs (99 to 102 atoms): 8,378 to 9,944 s each on 4 vCPUs (AMD EPYC).", "r²SCAN+rVV10 relaxation in VASP, 6 runs (99 to 102 atoms): 487 to 2,987 s each on 16 vCPUs (AMD EPYC, Intel Xeon).", "r²SCAN response to a field in VASP, 4 runs (99 to 102 atoms): 2,022 to 2,639 s each on 16 vCPUs (AMD EPYC).", "r²SCAN+rVV10 force constants in VASP, 4 runs (99 to 102 atoms): 553 to 1,057 s each on 16 vCPUs (AMD EPYC, Intel Xeon).", "r²SCAN+rVV10 elastic constants in VASP, 6 runs (99 to 102 atoms): 787 to 1,139 s each on 16 vCPUs (AMD EPYC, Intel Xeon).", "HSE06 levels in VASP, 4 runs (99 to 102 atoms): 146 to 288 s each on 16 vCPUs (AMD EPYC, Intel Xeon).", "r²SCAN optical spectrum in VASP, 4 runs (99 to 102 atoms): 608 to 1,183 s each on 16 vCPUs (AMD EPYC, Intel Xeon)."]}